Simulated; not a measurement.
{"film": "amorphous Ge₂As₃Se₅", "guest": "Pb", "method": "Plane-wave PAW DFT in our DFT code, at Γ, in fixed periodic cells with one added atom of the guest. Many starts were proposed by a learned potential, and r²SCAN found every structure here, with a cutoff of 330 eV, coarse grids and a held total spin. Energies are single points at those structures, with a free spin and the program's search for lower electronic states, in r²SCAN, r²SCAN+rVV10 and PBEsol at 570 eV, and in HSE06 and DD-PBE0 at 510 eV. (The cutoffs are smooth, and the program's warnings quote their upper ends, 10% higher.) Another method may prefer another site, spin or path than r²SCAN's. DD-PBE0 is PBE0 with 1/ε∞ of exact exchange, here 0.14. A full shell with a wide gap was tested for a magnetic state only in r²SCAN. There is no spin–orbit coupling, and no thermal or zero-point term. A cell's highest filled and lowest empty Kohn–Sham levels are given where they lie at the guest, shifted for its images, which can put them outside the gap.", "cells": "The film is modelled by 6 periodic cells, with no surface, which were chosen from 10 for a low energy and a wide gap. First a learned NEP potential quenched them from the melt at a median rate of about 0.5 K/ps under 0.3 GPa, and the learned PET-MAD-S 1.6 annealed those. r²SCAN, in an earlier build of our DFT code, then aged each by keeping whichever of over 100 local disturbances lowered it, and r²SCAN+rVV10 relaxed it to zero stress. This record uses 2 of them.", "check_against_measurements": "We found no measured energy of solution or charge level to check these against. In As₂Se₃, cells with Cu, Ag or Au are stablest at −1 at mid-gap, while tracers of all three drift as about +1 in the real glass. In HSE06, +1 lies under 0.1 eV higher (4% of the gap or less). The guest's Bader charge is nearly the same at both, so the glass holds the two further electrons. Ten ions' bonds in silica, two silicate glasses and As₂Se₃ were a mean of 3.7% from those in X-ray absorption, and mostly too long, which missed our mark of 3%. The measured ions have compensating charges nearby, which these lack, and six are in a glass of another composition.", "known_errors": "Cells scatter by a median 0.14 eV, and in 10 trials another seed's first search moved the stablest energy by a mean of 0.15 eV (each about 6% of a typical one), and at worst by 0.65 eV. In cells four times as large, 9 energies at charge +1 moved by a mean of 0.02 eV (about 1%), 16 at +2 by 0.10 eV (2%), and 10 at higher charges by 0.25 eV (5%), and at worst by 0.53 eV. About a tenth of charged sites have a potential that is centred away from the guest, and can be further off. VASP's r²SCAN, at the same structures, differed from 21 energies of solution by a mean of 0.04 eV (1.5%). A search twice as hard found a site over 0.1 eV lower for 16 of 81 charges, and ended that much higher for 3. Real films have rarer and deeper sites, and other defects, than a few small cells do, and their density may differ.", "film_alone": {"atoms_in_a_cell": {"As": 30, "Ge": 20, "Se": 50}, "density_g_per_cm3": 4.48, "r²SCAN_permittivity_at_Γ_as_a_median_of_three_cells": {"static": 9.21, "optical": 6.99}, "gap_at_Γ_eV": {"r²SCAN": 1.32, "r²SCAN+rVV10": 1.31, "PBEsol": 1.06, "HSE06": 1.78, "DD-PBE0": 1.85}, "flaws_summed_over_these_cells": {"As with 4 bonds": 1, "Ge with 3 bonds": 2, "Ge with 2 bonds": 2, "Se with 3 bonds": 3, "Se with 1 bonds": 2}}, "definitions": "An energy of solution is that of moving one atom from its own crystal (fcc Pb, relaxed in each semilocal method on a dense mesh), or from the vacuum, to the lowest site found in a cell. Any electrons go to or from the middle of that method's gap. A real contact sets another Fermi level, and each eV higher adds the charge × 1 eV, so a negative energy needn't mean that the metal dissolves. A charge is the whole cell's, and needn't be the guest's oxidation state. Its images are corrected by Kumagai and Oba's scheme. Charges from 0 to +4 were tried. A learned potential relaxed over 100 starts in a cell, in its voids and its bonds, and at each charge r²SCAN relaxed the lowest few and some others. The guest replaces no atom, so a slow reaction with the film could end lower. A charge has values only if r²SCAN leaves no loose electron, hole or spin in the film in at least half of the cells, though the film's own bonds may take up or give a pair of electrons. A level under 0 or over the gap lies in a band. Two of the film's atoms count as bonded up to 0.33 Å over their covalent radii's sum, unless both are Si, Ge, B or P and they share two or more N, O or C neighbours. A bond is listed as broken or made only if their distance also changes by over 0.5 Å, and a metal's contacts with metals, Si or Ge aren't listed.", "stablest_charge_at_mid-gap": {"r²SCAN": "0", "r²SCAN+rVV10": "0", "PBEsol": "0", "HSE06": "0", "DD-PBE0": "0"}, "its_mean_energy_of_solution_eV": {"from_its_crystal": {"r²SCAN": -0.58, "r²SCAN+rVV10": -0.74, "PBEsol": -0.64}, "from_the_free_atom": {"r²SCAN": -3.39, "r²SCAN+rVV10": -3.84, "PBEsol": -3.98, "HSE06": -3.19, "DD-PBE0": -3.24}}, "references'_moments_μB": {"the_free_atom": 2.0}, "mean_charge_levels_over_the_valence_edge_eV": {"r²SCAN": {"+4/+2": -0.43, "+2/0": 0.26}, "r²SCAN+rVV10": {"+4/+2": -0.44, "+2/0": 0.25}, "PBEsol": {"+4/+2": -0.49, "+2/0": 0.19}, "HSE06": {"+4/+2": -0.14, "+2/0": 0.53}, "DD-PBE0": {"+4/+2": -0.12, "+2/0": 0.55}}, "methods_agree_on": {"the_stablest_charge": true, "the_sign_from_its_crystal": true, "the_sign_from_the_free_atom": true}, "by_charge": {"0": {"mean_from_its_crystal_eV": {"r²SCAN": -0.58, "r²SCAN+rVV10": -0.74, "PBEsol": -0.64}, "mean_from_the_free_atom_eV": {"r²SCAN": -3.39, "r²SCAN+rVV10": -3.84, "PBEsol": -3.98, "HSE06": -3.19, "DD-PBE0": -3.24}, "r²SCAN_lowest_sites": {"cell 1": {"from_its_crystal_eV": -0.45, "film's_bonds_changed": {"broken": {"As–Se": 1, "As–As": 1, "Ge–Se": 1}, "made": {"As–Se": 1, "Ge–Se": 1}}, "neighbours_Å": "Se 2.86, As 2.92, Se 3.04, As 3.14, Se 3.24", "guest's_Bader_charge_e": 0.87, "cell's_moment_μB": 0, "atoms_within_3.6_Å_of_the_guest_xyz": "Se -2.85 0.15 -0.22; As -0.47 1.48 2.47; Se 1.63 -1.48 2.09; As 1.12 2.62 -1.32; Se -1.21 -3.00 0.17; Se -0.47 -0.84 -3.22"}, "cell 2": {"from_its_crystal_eV": -0.71, "film's_bonds_changed": {"broken": {"Se–Se": 1}}, "neighbours_Å": "Se 2.80, Se 2.87, Se 3.15", "guest's_Bader_charge_e": 0.96, "cell's_moment_μB": 0, "atoms_within_3.6_Å_of_the_guest_xyz": "Se 0.45 0.47 -2.72; Se 1.70 -2.29 -0.31; Se -2.52 -1.53 -1.13; Ge 3.02 -1.02 1.08; Se 3.09 1.32 0.45; As -1.90 0.03 -2.97"}}}, "+1": {"mean_from_its_crystal_eV": {"r²SCAN": 0.04, "r²SCAN+rVV10": -0.12, "PBEsol": -0.11}, "mean_from_the_free_atom_eV": {"r²SCAN": -2.78, "r²SCAN+rVV10": -3.22, "PBEsol": -3.46, "HSE06": -2.55, "DD-PBE0": -2.62}, "r²SCAN_lowest_sites": {"cell 1": {"charge_correction_in_that_eV": 0.13, "film's_bonds_changed": {"broken": {"As–Se": 1, "Ge–Se": 1}, "made": {"As–Se": 1, "Ge–Se": 1}}, "neighbours_Å": "Se 2.87, Se 3.02, As 3.14, Se 3.14, Se 3.16, As 3.23", "guest's_Bader_charge_e": 0.94, "cell's_moment_μB": 1.0, "guest's_Hirshfeld_moment_μB": 0.03, "lowest_empty_level": {"over_the_film's_valence_edge_eV": 0.23, "share_on_the_guest": 0.05}, "atoms_within_3.6_Å_of_the_guest_xyz": "Se -2.84 0.36 0.16; Se 1.34 -1.29 2.38; As 0.96 2.80 -1.03; Se -0.69 -0.81 -2.95; Se -1.37 -2.82 0.35; As -0.68 1.60 2.72; Se 2.31 -2.22 -1.06"}, "cell 2": {"from_its_crystal_eV": -0.04, "charge_correction_in_that_eV": 0.13, "film's_bonds_changed": {"broken": {"Se–Se": 1}}, "neighbours_Å": "Se 2.81, Se 2.88, Se 3.13", "guest's_Bader_charge_e": 0.97, "cell's_moment_μB": 1.0, "atoms_within_3.6_Å_of_the_guest_xyz": "Se 0.52 0.49 -2.71; Se 1.71 -2.29 -0.33; Se -2.49 -1.50 -1.18; Ge 3.03 -1.04 1.09; Se 3.14 1.29 0.47; As -1.82 0.07 -2.99; Se -1.13 -2.69 2.10"}}}, "+2": {"mean_from_its_crystal_eV": {"r²SCAN": 0.22, "r²SCAN+rVV10": 0.08, "PBEsol": 0.04}, "mean_from_the_free_atom_eV": {"r²SCAN": -2.59, "r²SCAN+rVV10": -3.02, "PBEsol": -3.31, "HSE06": -2.47, "DD-PBE0": -2.5}, "r²SCAN_lowest_sites": {"cell 1": {"from_its_crystal_eV": -0.05, "charge_correction_in_that_eV": 0.54, "film's_bonds_changed": "none", "neighbours_Å": "Se 2.86, Se 2.98, Se 3.01, Se 3.07", "guest's_Bader_charge_e": 0.95, "cell's_moment_μB": 0, "atoms_within_3.6_Å_of_the_guest_xyz": "Se 0.72 2.58 1.01; Se -1.58 1.18 -2.23; Se 1.95 1.09 -2.03; Se 2.25 -1.41 1.54; Ge -2.01 0.56 2.53; Se -2.89 -1.74 -0.45"}, "cell 2": {"from_its_crystal_eV": 0.49, "charge_correction_in_that_eV": 0.51, "film's_bonds_changed": {"broken": {"As–Se": 1, "Se–Se": 1}, "made": {"As–Se": 1, "Ge–Se": 1}}, "neighbours_Å": "Se 2.81, Se 2.92, Se 3.12", "guest's_Bader_charge_e": 0.99, "cell's_moment_μB": 0, "atoms_within_3.6_Å_of_the_guest_xyz": "Se 0.50 0.54 -2.71; Se 1.80 -2.27 -0.37; Se -2.48 -1.47 -1.19; Ge 3.08 -1.01 1.09; Se 3.20 1.32 0.53; As -1.84 0.12 -2.98; Se -1.14 -2.64 2.16"}}}, "+4": {"mean_from_its_crystal_eV": {"r²SCAN": 2.4, "r²SCAN+rVV10": 2.25, "PBEsol": 2.07}, "mean_from_the_free_atom_eV": {"r²SCAN": -0.42, "r²SCAN+rVV10": -0.84, "PBEsol": -1.27, "HSE06": -0.41, "DD-PBE0": -0.41}, "r²SCAN_lowest_sites": {"cell 1": {"from_its_crystal_eV": 2.29, "charge_correction_in_that_eV": 1.96, "film's_bonds_changed": {"broken": {"As–Se": 1, "Ge–Se": 1}, "made": {"As–Se": 2, "Se–Se": 1}}, "neighbours_Å": "Ge 2.97, Se 2.98, Se 2.99, Se 3.11, Se 3.16", "guest's_Bader_charge_e": 0.97, "cell's_moment_μB": 0, "atoms_within_3.6_Å_of_the_guest_xyz": "Ge -1.80 0.83 2.21; Se -1.11 1.29 -2.44; Se 1.01 2.73 0.70; Se 2.67 -1.22 1.04; Se -2.61 -1.59 -0.80; Se 0.43 0.38 3.40; Se 2.43 1.10 -2.37"}, "cell 2": {"from_its_crystal_eV": 2.5, "charge_correction_in_that_eV": 1.92, "film's_bonds_changed": {"broken": {"As–Se": 2}, "made": {"As–Se": 2, "Ge–Se": 1}}, "neighbours_Å": "Se 2.96, Se 2.98, Se 3.09, Se 3.18", "guest's_Bader_charge_e": 1.01, "cell's_moment_μB": 0, "atoms_within_3.6_Å_of_the_guest_xyz": "Se -2.70 -0.22 1.18; Se -1.37 -1.89 -1.85; Se -0.09 -2.23 2.14; Se -1.81 1.94 -1.75; Se 0.97 1.70 2.78"}}}}, "charges_with_no_value": {"+3": "In r²SCAN a hole lies in the film, or in a new bond between its anions, in most or all of the cells."}, "doubts": ["Some of these results are doubtful; see the notes after them."], "notes_on_the_results": {"doubts": ["No lower charge than the stablest was tried.", "At charge 0 in cell 1, the guest binds to or undoes a flaw of the cell's own (As with 4 bonds, Ge with 2 bonds, Se with 1 bonds), which may hold some of the charge, and may be rarer in a real film.", "At charge 0 in cell 1, the film ends 0.21 eV lower in r²SCAN once the guest is taken out again, and that gain isn't counted.", "At charge +1 in cell 1, the guest binds to or undoes a flaw of the cell's own (As with 4 bonds, Ge with 2 bonds, Se with 1 bonds), which may hold some of the charge, and may be rarer in a real film.", "At charge +1 in cell 1, the film ends 0.21 eV lower in r²SCAN once the guest is taken out again, and that gain isn't counted.", "At charge +1 in cell 2, in r²SCAN, r²SCAN+rVV10, PBEsol, HSE06 and DD-PBE0, a hole lies in the film, or in a new bond between its anions.", "At charge +1 in cell 2, the guest binds to or undoes a flaw of the cell's own (Se with 3 bonds), which may hold some of the charge, and may be rarer in a real film.", "At charge +2 in cell 1, the guest binds to or undoes a flaw of the cell's own (Se with 1 bonds), which may hold some of the charge, and may be rarer in a real film.", "At charge +2 in cell 2, the guest binds to or undoes a flaw of the cell's own (Ge with 3 bonds, Se with 3 bonds), which may hold some of the charge, and may be rarer in a real film.", "At charge +4 in cell 1, the guest binds to or undoes a flaw of the cell's own (As with 4 bonds, Ge with 3 bonds, Se with 1 bonds), which may hold some of the charge, and may be rarer in a real film.", "At charge +4 in cell 2, the guest binds to or undoes a flaw of the cell's own (Ge with 3 bonds, Se with 1 bonds, Se with 3 bonds), which may hold some of the charge, and may be rarer in a real film."]}, "run_times": ["the guest's starting places, by geometry alone, 2 runs: 9 to 12 s each on 4 vCPUs (AMD EPYC 9755).", "relaxations with a learned potential, and not DFT, 20 runs (101 atoms): 2 to 15 s each on one shared H100.", "relaxations at each charge, in r²SCAN at the searches' cutoff, in our DFT code, 2 runs (101 atoms): 171 to 201 s each on one H100.", "single points in r²SCAN, then r²SCAN+rVV10, then PBEsol, with the search for lower states, in our DFT code, 10 runs (100 to 101 atoms): 223 to 1,991 s each on 8 vCPUs (AMD EPYC, AMD EPYC 9755, Intel Xeon).", "single points in HSE06, then DD-PBE0, with the search for lower states, in our DFT code, 2 runs (100 atoms): 1,172 to 3,849 s each on 16 vCPUs (AMD EPYC, Intel Xeon).", "single points in HSE06, then DD-PBE0, with the search for lower states, in our DFT code, 8 runs (101 atoms): 39 to 81 s each on one H100.", "relaxations of the film with the guest taken out, in r²SCAN at the searches' cutoff, in our DFT code, 2 runs (100 atoms): 1,214 to 1,296 s each on 4 vCPUs (AMD EPYC 9755).", "single points in r²SCAN, with the search for lower states, in our DFT code, 2 runs (100 atoms): 303 to 661 s each on 8 vCPUs (AMD EPYC 9755).", "the free atom in r²SCAN, in our DFT code (1 atoms): 520 s on 8 vCPUs (AMD EPYC).", "the free atom in r²SCAN+rVV10, in our DFT code (1 atoms): 533 s on 8 vCPUs (AMD EPYC).", "the free atom in PBEsol, in our DFT code (1 atoms): 472 s on 8 vCPUs (AMD EPYC).", "the free atom in HSE06, in our DFT code (1 atoms): 110 s on 8 vCPUs (AMD EPYC).", "the free atom in DD-PBE0, in our DFT code (1 atoms): 155 s on 8 vCPUs (AMD EPYC 9755).", "the guest's own crystal, relaxed in r²SCAN, in our DFT code (1 atoms): 16 s on 8 vCPUs (AMD EPYC).", "the guest's own crystal, relaxed in r²SCAN+rVV10, in our DFT code (1 atoms): 16 s on 8 vCPUs (AMD EPYC).", "the guest's own crystal, relaxed in PBEsol, in our DFT code (1 atoms): 12 s on 8 vCPUs (AMD EPYC)."]}